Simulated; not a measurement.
{"formula": "CsMgH3", "space_group": "R-3m", "property": "point defect", "of": {"defect": "interstitial Li"}, "method": {"name": "HSE06 supercell at one k-point, with the atoms held where r²SCAN left them after a search in PBEsol, and corrected for its size", "program": "VASP 6.6.1, with our DFT code for the band gap and the permittivities, and pydefect 0.10.1 for the correction"}, "notes": ["Charges from +1 to −1 were calculated, in a supercell of 60 atoms whose images lie 10.3 Å apart. There, at one mean-value k-point, away from Γ, VASP relaxed seven defect structures with PBEsol, and then, with r²SCAN, the best at each charge that the defect held. A relaxation stops, often at its first step in the second functional, once it is predicted to gain under 4 meV more in the first or 8 meV in the second, and that gain is counted. One that runs out of steps may have up to 50 meV left. The size correction (after Kumagai and Oba) uses a static permittivity of 7.9.", "Only its likeliest places were calculated, so a lower one may have been missed. Only the nearest neighbours are listed, so longer bonds may be left out.", "The remaining notes are on the crystal's structure and ground state.", "The measured crystal that matches it was made under high pressure, and may be only metastable at normal pressure.", "The gap in r²SCAN is typically 20 to 30% too narrow, by our tests."], "caution": "Some of these results are doubtful; see the notes after them.", "values": {"host_band_gap_eV": 3.67, "stable_charges": [1, 0], "further_charges_may_be_stable": true, "transition_levels": [{"charges": "+1/0", "above_valence_band_eV": 3.59, "below_conduction_band_eV": 0.09, "kind": "shallow donor"}]}, "structure": {"cell": {"a": 6.232, "c": 22.249}, "sites": [["Cs", "3a", 0, 0, 0], ["Cs", "6c", 0, 0, 0.2132], ["Mg", "3b", 0, 0, 0.5], ["Mg", "6c", 0, 0, 0.3791], ["H", "9e", 0.5, 0, 0], ["H", "18h", 0.1362, 0.8638, 0.5591]], "relaxed_in": "r²SCAN", "starting_structure": "a measured one, of the deuterated compound, from the Crystallography Open Database"}, "ground_state": {"method": "r²SCAN", "program": "our DFT code", "energy_above_hull_meV_per_atom": 0, "magnetic_order": "none"}, "notes_on_the_results": {"notes": ["VASP then ran HSE06 on two of the defect's structures and on the perfect cell, with the atoms held. Those are the states that were stable in r²SCAN or might become so, and the hybrid hasn't tested any other charge. The valence-band top is the perfect cell's highest level, moved by r²SCAN's step from its k-point to the true top, and the gap of 3.7 eV is HSE06's by our DFT code.", "As the Fermi level rises through the gap, the defect's charge goes from +1 to 0. (+1/0) is shallow: no deeper state of its electron was found, and a hydrogen-like model with a calculated band mass of 0.4 free-electron masses binds it by roughly 0.087 eV. No negative state was found to be stable in the gap (but no starting structure put a second electron into the first one's distortion).", "Counting from the valence-band top, the study from r²SCAN's energies, in the same gap, has (+1/0) at 3.53 eV. That study's energy at a charge of 0 isn't plain r²SCAN's, whose self-interaction tends to spread a carrier. The trapped electron's energy is taken from its orbital, as calculated in the same structure without that carrier. Not all of that study's levels are settled.", "At a charge of +1, it has 3 H at 1.88 Å.", "A shallow level's depth isn't the hybrid's own, since the model takes its mass and permittivity from the study in r²SCAN. HSE06 often makes so wide a gap too narrow, by a few tenths of an eV or, in the widest, by over 2 eV, so levels may lie further from one edge or both than is given, and one just inside the true gap may be missed.", "Another form of this crystal is 3 meV per atom lower, so this one may be unstable to a distortion that this supercell can't hold."], "on_the_method": {"known_error": "This sort of defect wasn't checked systematically, but donors' levels deeper than 0.1 eV were 0.3 eV from measured ones on average, and anion vacancies' 0.5 eV."}}, "run_times": {"this_property": ["Our DFT code, r²SCAN single point (15 atoms, 49 k-points): 6 s on 4 vCPUs (Intel Xeon).", "Our DFT code, HSE06 single point with band energies (15 atoms, 25 k-points, bands at 2 k-points): 21 s on 16 vCPUs (AMD EPYC).", "Our DFT code, r²SCAN single point with band energies (15 atoms, 108 k-points, bands at 4 k-points): 10 s on 4 vCPUs (Intel Xeon).", "Our DFT code, r²SCAN DFPT Γ-point phonons, permittivity and Born charges with their ground state (15 atoms, 49 k-points, further k-points of its own for the field's response): 17 s on 16 vCPUs (AMD EPYC).", "pydefect, finite-size charge corrections, 11 runs: 2 to 3 s each on 4 vCPUs, summing to 28 s.", "Its runs, timed or not, include those on the perfect crystal, and the semilocal search for the defect's structures."]}}